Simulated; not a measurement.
{"formula": "ZnO", "space_group": "P3m1", "property": "second-order optical susceptibility", "method": {"name": "r²SCAN perturbation theory to third order, for the electrons at low frequency with the ions held", "program": "The DFT code, with our own scripts for the figures over directions", "known_error": "In our tests on CdTe, ZnGeP₂, GaAs and ZnO, whose gaps in r²SCAN are under 1.5 eV, the largest entries were 1.2, 1.2, 1.35 and 3.2 times those measured with infrared light (ZnO's by Zu et al., arXiv:2304.14532), and a smaller entry was far rougher."}, "notes": ["The response has local fields but no excitons, and keeps r²SCAN's own gap, which is about 1.2 eV on its k-mesh, though a mesh can miss the band edges.", "d is half of χ⁽²⁾, in Voigt's notation with x along a and z along c. Symmetry, and Kleinman's at low frequency, gives the entries that aren't listed, and all change sign in the inverted crystal.", "A powder's d is Kurtz and Perry's root mean square over orientations, which ignores phase matching. The largest d is a size, without its sign.", "Miller's ratio is the powder's d over the cube of the mean linear susceptibility.", "r²SCAN can make the gap of an oxide of Zn far too narrow and the electrons' response too large, as in our tests it made ZnO's d₃₃ three times what Zu et al. (arXiv:2304.14532) measured.", "The remaining notes are on the crystal's structure and ground state.", "The gap of an oxide of Zn, Cd, In or tetravalent Sn in r²SCAN is often half the real one."], "caution": "The crystal's structure or ground state is in some doubt; see the notes after the results.", "structure": {"cell": {"a": 3.225, "c": 13.102}, "sites": [["Zn", "1a", 0, 0, 0], ["Zn", "1a", 0, 0, 0.3995], ["Zn", "1b", "1/3", "2/3", 0.1998], ["Zn", "1b", "1/3", "2/3", 0.5996], ["Zn", "1c", "2/3", "1/3", 0.7998], ["O", "1a", 0, 0, 0.2491], ["O", "1a", 0, 0, 0.8492], ["O", "1b", "1/3", "2/3", 0.0494], ["O", "1b", "1/3", "2/3", 0.4488], ["O", "1c", "2/3", "1/3", 0.649]], "relaxed_in": "r²SCAN", "starting_structure": "a calculated one from the Open Quantum Materials Database"}, "values": {"powder_d_pm_per_V": 14.0, "largest_d_with_pump_and_harmonic_polarised_alike_pm_per_V": 24.0, "light_polarised_for_that_d": "along c", "d_pm_per_V": {"d33": 24.0, "d31": -10.8, "d22": -9.55}, "refractive_indices_for_light_polarised": {"across c": 2.109, "along c": 2.114}, "miller_ratio_pm_per_V": 0.339}, "measured": ["Measured on ZnO (wurtzite, P63mc): refractive index 2.02 (single crystal, at 589 nm, in the basal plane, 298 K).", "Measured on ZnO (zincite, P63mc): refractive index 2 (at 656.3 nm, along c).", "Measured on ZnO (wurtzite, P63mc): refractive index 1.96 (single crystal, at 800 nm, in the basal plane).", "Measured on ZnO (wurtzite, P63mc): refractive index 2.01 (single crystal, at 600 nm, along c).", "Measured on ZnO (zincite, P63mc): refractive index 2.013 (at 589 nm, in the basal plane)."], "ground_state": {"method": "r²SCAN", "program": "dft", "energy_above_hull_meV_per_atom": 6, "magnetic_order": "none"}, "notes_on_the_results": {"notes": ["The remaining notes are on the crystal's structure and ground state.", "The crystal lies 6 meV per atom above another structure of this formula, a measured one (COD 2300450) in space group P6_3mc."]}, "run_times": {"this_property": ["r²SCAN DFPT Raman tensors and χ⁽²⁾ with their ground state (10 atoms, 98 k-points, 1,024-point k-mesh for the density and further k-points of its own for the field's response): 3.9 min on 16 vCPUs (AMD EPYC)."]}}